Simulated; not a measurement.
{"formula": "Cr2(PO4)3", "space_group": "R-3c", "property": "lattice thermal conductivity", "of": {"temperature_K": 300}, "method": {"name": "the phonons' Boltzmann equation with three-phonon, four-phonon and isotope scattering but none by electrons or spins, and wave-like tunnelling between branches, on forces from r²SCAN+U", "program": "The DFT code, phono3py 4.13 and FourPhonon 1.3, with our own scripts for the force constants", "known_error": "In our tests near 300 K, some in PBEsol, crystals that were too anharmonic for this method or had imaginary modes came out at 0.3 to 4 times the measured value."}, "notes": ["The crystal is taken as perfectly ordered, and any mixing of its elements on one kind of site, as in a solid solution, would usually lower the conductivity, and greatly if their masses differ widely.", "The forces are those of the ferromagnetic state that was calculated, at 0 K. Heat that the spins carry is left out, and so is their scattering of phonons. That scattering would lower the lattice's part, above all where the spins are disordered. In r²SCAN+U the crystal has no gap, or one of under 0.1 eV. Heat that electrons carry, which is most of a good metal's, is left out, and so is their scattering of phonons. In our test, InAs, InSb and black phosphorus, whose calculated gaps are under 0.1 eV, came within 13% of their measured conductivities. Cu, TiC and θ-TaN came within 15% of the lattice's part in published calculations that have that scattering, but W was 4 times as high. Al was about 2 to 3.5 times as high as published even without it. TiN, HfN, TaC and NbC, which were checked for their high values, were 4 to 9 times as high as published lattice parts.", "An element's sites are numbered in the order in which the structure lists them.", "The supercells' electrons are smeared by 0.2 eV, which weakens any anomaly that comes from the Fermi surface.", "Wavevectors q are in the reciprocal axes of the conventional cell.", "The remaining notes are on the crystal's structure and ground state.", "r²SCAN+U can choose the wrong magnetic order, or give one to a crystal that really has none."], "caution": "Some of these results are doubtful; see the notes after them.", "values": {"conductivity_W_per_m_K": null}, "structure": {"cell": {"a": 8.418, "c": 20.819}, "sites": [["Cr", "12c", 0, 0, 0.1386], ["P", "18e", 0.2846, 0, 0.25], ["O", "36f", 0.0173, 0.1932, 0.1895], ["O", "36f", 0.0251, 0.1898, 0.9145]], "relaxed_in": "r²SCAN+U (U = 1 eV on Cr)", "starting_structure": "a calculated one from the Alexandria database"}, "ground_state": {"method": "r²SCAN+U", "program": "dft", "energy_above_hull_meV_per_atom": 81, "magnetic_order": "ferromagnetic"}, "notes_on_the_results": {"notes": ["The conductivity isn't settled, since at 300 K the calculated widths of its phonons are on average 13.7% of their frequencies, and we trust this perturbation theory only up to 8%. The fitted force constants give no imaginary phonon.", "The solution itself came to 1.47 W/(m K), as a mean over directions. That and the figures below may be far off, and count as no values. In our tests, crystals that were too anharmonic mostly came out at 0.4 to 0.9 times their measured conductivities, but CuI at 4 times. The force constants were fitted to the forces in 44 randomly displaced supercells, without the long-range forces of Born charges, which need a gap.", "By direction, the solution came to 1.49 W/(m K) in the plane of a and b, and 1.41 along c.", "The heat capacity is 2.19 MJ/(m³ K). In displacements as large as classical thermal motion's, the cubic forces are 17% of the harmonic ones. The strongest bonds set that figure, which says little of a loosely held atom. Over all the modes, most of which carry little heat, the phonons' widths are on average 13.7% of their frequencies. Four-phonon collisions make 23% of the scattering of those that carry the heat.", "Half of the heat is carried by phonons below 153 cm⁻¹, and nine tenths below 424, in a spectrum that reaches 1051 and whose widest gap runs from 626 to 911. Half is carried by free paths of over 0.70 nm, in modes that hold 7.0% of the heat capacity. Half is carried by phonons that are faster than 2.3 km/s, and half by those that live longer than 0.36 ps. These medians follow whichever modes still carry the heat, so more scattering can raise them.", "By frequency, in steps of 100 cm⁻¹ from zero, the shares of the heat are 35, 25, 20, 8, 6 and 4%, with 1% above 600. By branch, counted from the lowest at each wavevector, the first 6 carry 3, 3, 3, 4, 2 and 16%, and the other 96 together 68%.", "These are the 8 modes with the largest shares of the heat on this mesh of 225 wavevectors, each with its number of equivalent wavevectors, its frequency, speed and lifetime, and their joint share: branch 6 at q = (0, 1/5, 1/3), ×6, 80 cm⁻¹, 6.5 km/s, 1.4 ps, 5.6%; branch 6 at q = (1/5, 0, 0), ×6, 73 cm⁻¹, 6.7 km/s, 1.0 ps, 5.5%; branch 6 at q = (1/5, 0, 1/3), ×6, 70 cm⁻¹, 4.5 km/s, 1.6 ps, 3.2%; branch 10 at q = (1/5, 1/5, 2/3), ×12, 122 cm⁻¹, 4.1 km/s, 0.73 ps, 1.5%; branch 4 at q = (1/5, 0, 1/3), ×6, 49 cm⁻¹, 4.0 km/s, 0.76 ps, 1.2%; branch 3 at q = (1/5, 0, 0), ×6, 40 cm⁻¹, 4.4 km/s, 0.35 ps, 0.8%; branch 4 at q = (0, 1/5, 1/3), ×6, 43 cm⁻¹, 3.6 km/s, 0.59 ps, 0.8%; branch 27 at q = (0, 1/5, 1/3), ×6, 240 cm⁻¹, 4.3 km/s, 0.64 ps, 0.7%. The modes nearest Γ also stand for the longer waves that the mesh misses, so their shares, and those of the lowest frequencies, depend on the mesh. The four-phonon rates are sampled at random, so the lifetime and share of a mode that is scattered mostly that way can be far off.", "It would be 16% higher without four-phonon scattering, the same with one isotope of each element, and the same by relaxation times, which treat every collision as resisting the flow. Tunnelling between modes gives 70% of it, or 1.0 W/(m K), which is left out of the shares of the heat above. Our own correction for the longest sound waves, which phono3py's mesh samples poorly, gives 2% of the conductivity. In grains of 100 nm, whose walls scatter every phonon, it is 1.46 W/(m K), or 99% as much. That includes 1.0 W/(m K) of tunnelling, which was calculated again with the walls' scattering added to the modes' widths. Of the heat in those grains, tunnelling aside, half is carried below 156 cm⁻¹ and nine tenths below 427, and the lowest three branches carry 9%. With tunnelling, the conductivity within such a grain is 1.48 W/(m K) along a, 1.48 along b and 1.41 along c. Tunnelling isn't calculated again for the mean values without four-phonon scattering and with one isotope of each element, but is held at 1.0 W/(m K).", "By the fitted force constants, the lowest optical mode at Γ is 18 cm⁻¹, with 88% of its kinetic energy on O (72% on O1 and 16% on O2); and the lowest mode of the waves that double the cell, at q = (1/2, 0, 1/2), is 21 cm⁻¹, with 81% of its kinetic energy on O (50% on O1 and 31% on O2) and 14% on P. Under 40 cm⁻¹ the fit can be off by tens of cm⁻¹, and can hide a weak instability. A mode can be low because its atoms are heavy, so these shares needn't show which atom is held most loosely.", "At 300 K its phonons are strongly damped. Heat then also shifts their frequencies, which is left out, and can change the value by a third or more.", "In its harmonic spectrum, by frozen waves, a mode at Γ or on the zone's boundary is too soft, beside the calculation's noise, to be sure of its frequency or that it's real.", "The remaining notes are on the crystal's structure and ground state.", "A distortion to a lower symmetry shifts atoms by up to 0.01 Å, which is averaged out in the structure that is given.", "The crystal comes out as a metal with its U, which suits insulators: a U favours moments, and an order of charges or orbitals that would open a gap can be missed."]}, "run_times": {"this_property": ["Drawing of randomly displaced supercells: 3 s on 4 vCPUs (AMD EPYC).", "r²SCAN+U single point, 48 runs (spin-polarised): from 80 s (102 atoms, 12 k-points) to 12 min (170 atoms, 9 k-points) on 16 vCPUs, summing to 3.0 h.", "phono3py and FourPhonon, phonon Boltzmann transport with three-phonon scattering and randomly sampled four-phonon processes, after a fit of force constants to given forces (34 atoms, 225 three-phonon q-points): 6.5 min on 16 vCPUs (AMD EPYC).", "Together these used 50 vCPU-hours."]}}